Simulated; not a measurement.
{"formula": "Ni5ZnGa4", "space_group": "P4/mmm", "property": "relaxed structure and formation energy", "method": {"name": "r²SCAN", "program": "dft", "known_error": "On alloys and other crystals with few anions or none in our tests, it missed measured formation enthalpies by 0.05 eV per atom and volumes by 1.5% on average. Its competing phases and elements may have used any of our builds. Put on one zero, their energies agreed within 0.13 meV per atom in nine of ten, but about one magnetic run in fifty ended in another state."}, "notes": ["A learned potential took the relaxation's first steps, and DFT finished it. No distortion of lower symmetry was looked for, except any that an order of spins or orbitals brings, so the crystal may be unstable against one.", "The hull is built from a list of measured and predicted phases of these elements, in the same method. Most of those were relaxed by a learned potential and then loosely by DFT, which in a few left the potential's cell as it was.", "In our tests the cohesive energies of 22 transition metals missed by 0.4 eV per atom on average, and a compound carries its elements' errors in proportion.", "The states at the Fermi level are averaged over about 0.1 eV.", "A label such as Ni1 counts that element's sites, in the structure's order.", "The formation energy is relative to ferromagnetic fcc Ni, hcp Zn and α-Ga.", "Our list of phases has no other structure of this formula, so none was compared."], "values": {"formation_energy_eV_per_atom": -0.345, "energy_above_hull_meV_per_atom": 34, "cohesive_energy_eV_per_atom": 3.95, "band_gap_eV": 0.0, "states_at_fermi_level_per_eV_per_atom": 0.44, "unenhanced_sommerfeld_coefficient_mJ_per_K2_per_mol_of_atoms": 1.03, "density_g_per_cm3": 8.93, "volume_Å3_per_atom": 11.85, "magnetic_order": "none", "dimensions_of_bonding": 3, "is_polar": false, "nearest_neighbours_Å": {"Ni–Ga": 2.46, "Ni–Zn": 2.5}, "neighbours": {"Ni1": "8 Ga at 2.49 Å and 6 Ni (2 at 2.87 and 4 at 2.88 Å)", "Ni2": "8 Ga (4 at 2.49 and 4 at 2.50 Å) and 6 Ni (1 at 2.82, 1 at 2.87 and 4 at 2.88 Å)", "Ni3": "4 Ga at 2.46 Å, 4 Zn at 2.50 Å and 6 Ni (1 at 2.82, 4 at 2.88 and 1 at 2.91 Å)", "Zn": "8 Ni at 2.50 Å, 2 Ga at 2.83 Å and 4 Zn at 2.88 Å", "Ga1": "8 Ni at 2.49 Å and 6 Ga (1 at 2.87 and 5 at 2.88 Å)", "Ga2": "8 Ni (4 at 2.46 and 4 at 2.50 Å), 1 Zn at 2.83 Å and 5 Ga at 2.88 Å"}, "lowest_mixture_of_other_formulas": [{"formula": "Ni3ZnGa3", "space_group": "Ia-3d", "share_of_atoms": 0.527, "formation_energy_eV_per_atom": -0.393, "structure_is_from": "the Materials Project"}, {"formula": "Ni13Ga9", "space_group": "C2/m", "share_of_atoms": 0.414, "formation_energy_eV_per_atom": -0.376, "structure_is_from": "the Materials Project"}, {"formula": "Ni6Zn5Ga", "space_group": "P2/m", "share_of_atoms": 0.059, "formation_energy_eV_per_atom": -0.286, "structure_is_from": "Alexandria"}], "energy_above_that_mixture_meV_per_atom": 34}, "structure": {"cell": {"a": 2.879, "c": 14.295}, "sites": [["Ni", "1a", 0, 0, 0], ["Ni", "2g", 0, 0, 0.2009], ["Ni", "2g", 0, 0, 0.398], ["Zn", "1d", 0.5, 0.5, 0.5], ["Ga", "2h", 0.5, 0.5, 0.1005], ["Ga", "2h", 0.5, 0.5, 0.302]], "relaxed_in": "r²SCAN", "before_relaxation": {"source": "a calculated one from the Alexandria database", "space_group": "P4/mmm", "cell": {"a": 2.915, "c": 14.54}, "sites": [["Ni", "1a", 0, 0, 0], ["Ni", "2g", 0, 0, 0.2002], ["Ni", "2g", 0, 0, 0.3971], ["Zn", "1d", 0.5, 0.5, 0.5], ["Ga", "2h", 0.5, 0.5, 0.1], ["Ga", "2h", 0.5, 0.5, 0.3009]]}}, "notes_on_the_results": {"notes": ["The relaxed crystal is itself among the listed phases, one from Alexandria.", "No lower state came from starting with parallel or opposed spins."]}, "run_times": {"relaxation_and_ground_state": ["The learned potential PET-OMat, first guess at the structure, which DFT may not use (10 atoms): 6 s on 4 vCPUs (AMD EPYC).", "r²SCAN single point, 11 runs: from 10 s (10 atoms, 288 k-points, light settings) to 28 s (20 atoms, 144 k-points, spin-polarised, light settings) on 4 vCPUs (AMD EPYC), summing to 3.4 min.", "r²SCAN relaxation (10 atoms, 324 k-points, 6 steps): 24 s on 4 vCPUs (AMD EPYC).", "r²SCAN single point with band energies (10 atoms, 392 k-points, bands at 198 k-points): 8 s on 16 vCPUs (AMD EPYC).", "Together these used 18 vCPU-minutes."]}}